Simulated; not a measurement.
{"material": "amorphous SiO₂/largely crystalline HfO₂ with an oxide layer of 50% Ba and 50% Y, at 3.6×10¹⁴ cations/cm²", "family": "thinner and thicker dipole layers between amorphous silica and largely crystalline hafnia", "design": {"dopant": "Y", "codopant": "Ba", "share": 50, "cations": 4}, "added_cations_1e14_per_cm2": {"Ba": 1.81, "Y": 1.81}, "method": "Learned potentials made this structure. NEP89 quenched the two films, and PET-MAD relaxed them, and then, with every mass set to 25 u, melted the middle of the stack at 5000 K, held it at 3200 K for 4.5 ps, cooled it to 1400 K in 9 ps and then to 100 K, and relaxed it. r²SCAN at 500 eV (PAW, Γ point, dipole correction) then relaxed it for up to 12 steps, towards 0.12 eV/Å. Atoms tagged 0 stayed where the potentials put them, and those tagged 2 moved as one body. The undoped stacks' and crystalline oxides' values were calculated beforehand in the DFT code, with the same PAW files. A threshold shift is the vacuum step of a blank, which is the same stack with a layer of HfO₂, less this stack's. The blank's layer has as many cations as this one. What HSE06 adds to the blank is taken from a blank with eight. No cell was tested for whether bonds still join the silica to the hafnia.", "check_against_measurements": "At this dose the method failed its check. With La, Al and Y, mean shifts from the blank were 0.165 V off, where predicting no shift gives 0.166, though the three came out in the measured order. From the stack with no layer, which wasn't the check's zero, they were 0.05 V off. The measured values were interpolated or scaled from other doses, and the other elements and quantities are unchecked at this one. No measured shift was compared for Ba. Measured with Y alone, in other stacks: −0.14 V for 0.1 nm of its oxide, and −0.22 V for 0.7 nm (Zheng et al., IEEE Transactions on Electron Devices, 2022).", "limits": "There is no silicon channel, gate metal or fixed charge, and the layer was put at the interface by hand. The potentials have no explicit long-range electrostatics. PET-MAD's energies favour large dipoles more than r²SCAN's do, so it probably exaggerates differences between layers. The slab's free faces can set its gap. The melt's height is fixed by an assumed volume for each oxide, which the added thickness mostly repeats.", "note": "This is one small glass. Its step scatters from glass to glass by 0.6 to 1.2 V, depending on the layer, so only the mean of many is a prediction. A state's shares are as the DFT code divides it among the atoms, and another division would give other shares.", "zero_of_the_shifts": "The blank only adds HfO₂ to HfO₂, which should shift nothing, yet its vacuum step lies 0.21 ± 0.05 V from that of the stack with no layer, for an unknown cause. So the zero of these shifts is unsure by about that much, and those from the blank were mostly more negative than the measured ones.", "threshold_shift_of_all_cells_V": {"mean": -0.535, "standard_error": 0.074, "cells": 128, "mean_from_the_stack_with_no_layer": -0.322}, "r2SCAN": {"vacuum_step_hafnia_less_silica_eV": -1.143, "slab_gap_eV": 4.023, "highest_filled_state_shares": {"Si": 0.03, "O": 0.94, "Hf": 0.01, "Y": 0.01, "Ba": 0.02}, "lowest_empty_state_shares": {"Si": 0.0, "O": 0.39, "Hf": 0.61, "Y": 0.0, "Ba": 0.0}, "threshold_shift_V": -0.01, "largest_force_left_eV_per_angstrom": 0.078, "dopants": {"Ba": {"effective_coordination_number": 4.96, "oxygen_bond_angstrom": 2.707, "share_of_its_oxygens_on_Si": 0.91, "share_of_its_oxygens_on_Hf": 0.27}, "Y": {"effective_coordination_number": 5.59, "oxygen_bond_angstrom": 2.286, "share_of_its_oxygens_on_Si": 0.91, "share_of_its_oxygens_on_Hf": 0.27}}, "Si_O_Si_bridges": 40, "oxygens_on_one_Si": 16, "O_O_bonds": 0}, "structure_from_the_learned_potentials": {"cell_angstrom": [10.5, 10.5, 28.0], "elements": "Si O O O O Si O Si O O O O O O O O Si O O O O Si Si O Si Si Si Si O O O O O O O O O Si O O O Si Si O O O Si O Si Si Si Si O O Si O O O O O O O Si Si O O Si Si O Si O O Hf O O O Hf O O Hf O Hf Hf Hf O O O Hf Hf Hf O O O O O O O O O O O Hf O Hf Hf O O O Hf Hf O Hf O Hf O O O O O Hf Hf O O O O O Hf O O O O Hf Hf O Hf O O O O O O O Hf Hf Y O O Ba O O Ba O Y", "tags": "111110011001101000000000011101110111111111001001100110110110101100000001212111111121211212121212122122221121111111212222212221112212211122221222111111111", "positions_angstrom": [[1.65, 9.132, 11.379], [8.552, 2.916, 10.824], [9.322, 0.565, 11.77], [4.117, 5.656, 10.446], [4.175, 0.172, 10.473], [8.188, 0.898, 6.86], [1.486, 5.811, 5.211], [4.79, 1.166, 11.669], [2.477, 7.603, 11.349], [5.612, 6.841, 7.207], [10.018, 4.666, 8.47], [6.424, 4.44, 11.516], [7.328, 3.121, 15.576], [2.063, 1.444, 7.831], [8.903, 9.03, 10.128], [3.98, 1.221, 5.882], [5.26, 0.381, 6.453], [0.76, 6.857, 7.526], [5.217, 0.581, 8.053], [10.128, 4.132, 5.964], [8.543, 2.496, 7.186], [6.962, 6.324, 8.006], [1.515, 7.2, 6.12], [6.756, 0.891, 6.048], [4.861, 9.972, 9.162], [2.623, 5.938, 11.016], [9.878, 1.956, 10.961], [8.32, 3.172, 14.304], [9.312, 0.175, 5.885], [3.78, 2.39, 12.117], [6.013, 6.954, 11.765], [2.468, 4.856, 12.252], [3.102, 7.544, 6.334], [0.131, 8.63, 11.82], [5.417, 0.286, 12.883], [2.209, 9.97, 12.629], [6.259, 9.388, 9.76], [4.47, 5.046, 15.381], [1.486, 10.103, 10.016], [10.36, 1.609, 9.43], [6.495, 5.64, 9.37], [7.071, 2.974, 11.523], [1.259, 4.335, 5.924], [4.125, 8.691, 8.468], [1.52, 5.672, 9.844], [7.865, 5.227, 7.14], [2.407, 1.551, 6.2], [9.181, 8.648, 16.981], [8.936, 8.725, 15.34], [0.943, 5.465, 8.347], [9.067, 4.085, 7.219], [7.701, 9.155, 9.099], [8.557, 7.169, 15.043], [0.387, 9.993, 7.75], [9.229, 9.428, 11.628], [9.282, 1.855, 14.353], [1.448, 0.438, 5.504], [2.142, 2.762, 14.195], [6.07, 1.885, 10.895], [7.754, 7.709, 8.439], [0.557, 2.375, 11.907], [8.077, 10.421, 8.205], [5.706, 5.738, 10.798], [3.099, 3.526, 13.125], [0.643, 8.482, 5.567], [5.111, 9.277, 6.128], [0.287, 9.986, 6.127], [4.492, 8.036, 7.012], [2.027, 2.975, 5.467], [0.948, 0.635, 8.751], [1.867, 4.512, 7.427], [4.317, 4.21, 14.002], [8.542, 9.85, 21.251], [5.934, 5.762, 15.449], [4.661, 9.843, 22.737], [6.034, 2.738, 18.998], [10.212, 1.129, 18.64], [6.33, 1.092, 17.169], [7.265, 2.567, 13.088], [2.38, 6.54, 17.25], [8.049, 9.02, 12.616], [4.968, 8.174, 18.632], [0.707, 1.089, 22.348], [2.276, 9.893, 17.515], [7.427, 1.101, 20.968], [8.92, 6.446, 19.039], [8.979, 4.653, 17.063], [5.959, 1.096, 22.361], [7.542, 6.14, 16.6], [3.299, 6.334, 21.257], [3.726, 8.365, 17.109], [1.852, 9.836, 22.775], [6.586, 4.861, 17.882], [4.661, 6.338, 22.738], [3.861, 6.285, 18.841], [1.854, 6.334, 22.775], [8.782, 1.127, 17.279], [7.107, 6.35, 22.789], [1.856, 2.835, 22.774], [0.965, 6.417, 18.851], [4.711, 4.594, 20.773], [0.71, 8.087, 22.352], [4.708, 1.091, 20.776], [0.708, 4.587, 22.351], [2.262, 2.763, 17.266], [1.087, 1.062, 16.924], [4.664, 2.846, 22.73], [4.129, 4.083, 16.736], [7.542, 2.851, 17.53], [10.22, 8.07, 18.664], [1.469, 4.672, 17.112], [4.915, 1.064, 18.62], [0.84, 2.846, 18.721], [10.265, 4.712, 18.585], [9.954, 1.101, 20.764], [3.466, 2.844, 19.01], [9.959, 8.095, 20.768], [4.712, 8.086, 20.779], [9.912, 9.85, 22.722], [5.958, 4.596, 22.363], [8.545, 6.35, 21.256], [3.323, 6.2, 15.473], [7.43, 8.098, 20.971], [7.107, 2.848, 22.783], [7.104, 9.848, 22.78], [8.798, 9.816, 19.171], [4.886, 4.383, 18.679], [7.46, 9.559, 15.458], [2.181, 1.086, 20.96], [9.913, 6.345, 22.73], [8.86, 2.912, 19.137], [8.543, 2.851, 21.252], [3.297, 9.837, 21.258], [3.531, 9.848, 19.15], [7.53, 9.955, 17.537], [0.844, 9.883, 18.921], [9.956, 4.598, 20.767], [2.185, 8.085, 20.967], [7.429, 4.603, 20.972], [2.181, 4.586, 20.962], [1.214, 8.149, 17.024], [9.915, 2.846, 22.724], [5.96, 8.094, 22.366], [3.297, 2.838, 21.253], [7.616, 0.378, 13.719], [9.915, 9.666, 14.507], [6.632, 7.734, 17.576], [4.554, 8.339, 13.311], [6.041, 9.855, 18.946], [3.549, 1.032, 17.122], [8.625, 6.354, 12.43], [8.918, 4.549, 13.891], [0.762, 1.108, 13.683]]}, "structure_after_r2SCAN": {"cell_angstrom": [10.5, 10.5, 28.0], "elements": "Si O O O O Si O Si O O O O O O O O Si O O O O Si Si O Si Si Si Si O O O O O O O O O Si O O O Si Si O O O Si O Si Si Si Si O O Si O O O O O O O Si Si O O Si Si O Si O O Hf O O O Hf O O Hf O Hf Hf Hf O O O Hf Hf Hf O O O O O O O O O O O Hf O Hf Hf O O O Hf Hf O Hf O Hf O O O O O Hf Hf O O O O O Hf O O O O Hf Hf O Hf O O O O O O O Hf Hf Y O O Ba O O Ba O Y", "tags": "111110011001101000000000011101110111111111001001100110110110101100000001212111111121211212121212122122221121111111212222212221112212211122221222111111111", "positions_angstrom": [[1.707, 9.236, 11.377], [8.55, 3.021, 10.649], [9.168, 0.664, 11.565], [4.093, 5.733, 10.362], [4.18, 0.227, 10.442], [8.188, 0.898, 6.86], [1.486, 5.811, 5.211], [4.78, 1.297, 11.569], [2.498, 7.699, 11.307], [5.612, 6.841, 7.207], [10.018, 4.666, 8.47], [6.41, 4.554, 11.458], [7.571, 3.712, 15.24], [2.063, 1.444, 7.831], [8.917, 8.989, 10.116], [3.98, 1.221, 5.882], [5.26, 0.381, 6.453], [0.76, 6.857, 7.526], [5.217, 0.581, 8.053], [10.128, 4.132, 5.964], [8.543, 2.496, 7.186], [6.962, 6.324, 8.006], [1.515, 7.2, 6.12], [6.756, 0.891, 6.048], [4.861, 9.972, 9.162], [2.625, 6.056, 10.97], [9.864, 2.039, 10.882], [8.502, 3.394, 13.96], [9.312, 0.175, 5.885], [3.728, 2.483, 12.029], [5.991, 7.073, 11.649], [2.483, 4.975, 12.206], [3.102, 7.544, 6.334], [0.182, 8.765, 11.763], [5.441, 0.483, 12.799], [2.298, 10.069, 12.611], [6.266, 9.404, 9.763], [4.837, 5.345, 14.933], [1.536, 10.168, 9.997], [10.373, 1.653, 9.37], [6.485, 5.637, 9.344], [7.077, 3.108, 11.357], [1.259, 4.335, 5.924], [4.125, 8.691, 8.468], [1.499, 5.735, 9.838], [7.865, 5.227, 7.14], [2.407, 1.551, 6.2], [9.474, 8.856, 16.529], [9.154, 8.891, 14.9], [0.943, 5.465, 8.347], [9.067, 4.085, 7.219], [7.708, 9.156, 9.099], [8.879, 7.325, 14.617], [0.387, 9.993, 7.75], [9.27, 9.532, 11.572], [9.307, 1.998, 14.17], [1.448, 0.438, 5.504], [2.418, 3.077, 14.281], [6.031, 2.032, 10.766], [7.754, 7.709, 8.439], [0.539, 2.37, 11.871], [8.077, 10.421, 8.205], [5.669, 5.826, 10.743], [3.251, 3.725, 13.01], [0.643, 8.482, 5.567], [5.111, 9.277, 6.128], [0.287, 9.986, 6.127], [4.492, 8.036, 7.012], [2.027, 2.975, 5.467], [0.948, 0.635, 8.751], [1.867, 4.512, 7.427], [4.603, 4.417, 13.622], [8.942, 10.172, 20.74], [6.252, 6.121, 15.011], [5.062, 10.165, 22.226], [6.396, 3.033, 18.522], [10.586, 1.424, 18.128], [6.675, 1.4, 16.643], [7.314, 2.735, 12.917], [2.73, 6.851, 16.766], [8.107, 9.111, 12.576], [5.304, 8.5, 18.13], [1.108, 1.411, 21.837], [2.637, 10.199, 16.957], [7.827, 1.423, 20.457], [9.3, 6.751, 18.512], [9.388, 4.941, 16.609], [6.359, 1.418, 21.851], [7.904, 6.389, 16.237], [3.7, 6.656, 20.746], [4.097, 8.7, 16.548], [2.253, 10.158, 22.265], [6.944, 5.155, 17.489], [5.062, 6.66, 22.228], [4.214, 6.613, 18.339], [2.254, 6.656, 22.265], [9.113, 1.419, 16.835], [7.507, 6.672, 22.279], [2.257, 3.157, 22.264], [1.358, 6.738, 18.372], [5.112, 4.916, 20.263], [1.11, 8.409, 21.842], [5.108, 1.413, 20.265], [1.109, 4.909, 21.84], [2.609, 3.057, 16.478], [1.402, 1.256, 16.175], [5.065, 3.168, 22.22], [4.483, 4.383, 16.255], [7.892, 3.152, 17.112], [10.595, 8.367, 18.16], [1.842, 5.018, 16.611], [5.242, 1.4, 18.1], [1.223, 3.083, 18.002], [10.697, 4.991, 18.073], [10.355, 1.423, 20.253], [3.845, 3.145, 18.499], [10.359, 8.417, 20.258], [5.112, 8.408, 20.268], [10.312, 10.172, 22.211], [6.359, 4.918, 21.853], [8.945, 6.672, 20.746], [3.664, 6.484, 14.972], [7.83, 8.42, 20.46], [7.508, 3.17, 22.273], [7.505, 10.17, 22.27], [9.2, 10.111, 18.677], [5.201, 4.676, 18.201], [7.683, 9.698, 15.121], [2.581, 1.408, 20.449], [10.313, 6.667, 22.219], [9.283, 3.229, 18.651], [8.943, 3.173, 20.742], [3.698, 10.159, 20.748], [3.886, 10.174, 18.616], [7.874, 10.242, 17.111], [1.232, 10.217, 18.373], [10.357, 4.92, 20.257], [2.586, 8.407, 20.456], [7.83, 4.925, 20.462], [2.582, 4.908, 20.451], [1.564, 8.451, 16.505], [10.315, 3.168, 22.213], [6.361, 8.416, 21.855], [3.698, 3.16, 20.742], [7.594, 0.577, 13.473], [10.144, 9.886, 14.152], [6.968, 7.999, 17.188], [4.659, 8.49, 13.3], [6.38, 10.186, 18.463], [3.877, 1.363, 16.588], [8.634, 6.477, 12.053], [9.251, 4.594, 13.314], [0.859, 1.23, 13.752]]}, "run_times": ["melt and quench of 2 cells with the learned potential PET-MAD, 64 runs (153 atoms): 1,870 to 5,090 s each on 4 vCPUs (AMD EPYC, Intel Xeon).", "r²SCAN relaxation, 128 runs (153 atoms): 103 to 1,250 s each on 16 vCPUs (AMD EPYC, Intel Xeon).", "HSE06 single point, 4 runs (153 atoms): 381 to 768 s each on 16 vCPUs (AMD EPYC, Intel Xeon)."]}